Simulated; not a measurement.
{"formula": "AgPuF5", "space_group": "C2/c", "property": "band gap", "method": {"name": "HSE06, without phonons or spin–orbit coupling", "program": "dft", "known_error": "We have no test on such magnets, and in our tests on four magnetic dioxides of actinides HSE06 missed the measured gap by 0.3 eV on average."}, "notes": ["The least direct gap is taken within one spin.", "HSE06's band edges were sought on its k-mesh, at points where the ground state's bands lie at or near their edges, and where its own levels pointed to a narrower gap. So a place that symmetry doesn't fix is usually taken from those bands, and is only rough.", "Spin–orbit coupling, which is left out, splits a partly filled f shell, and may change this gap markedly.", "Coordinates of k are in the reciprocal axes of the conventional cell.", "The remaining notes are on the crystal's structure and ground state.", "A partly filled 5f shell has several states in r²SCAN, and a calculation can end in one that is up to 0.1 eV per atom above the lowest, with another gap and another ranking of the magnetic orders.", "r²SCAN puts the filled 5f levels of plutonium too high and the empty ones too low, so the real gap may be much wider than r²SCAN's, as it was by 1.5 to 2 eV in our tests of three dioxides.", "r²SCAN can choose the wrong magnetic order, or give one to a crystal that really has none."], "caution": "The crystal's structure or ground state is in some doubt; see the notes after the results.", "structure": {"cell": {"a": 6.521, "b": 7.267, "c": 8.491, "beta": 93.33}, "sites": [["Ag", "4e", 0, 0.4927, 0.25], ["Pu", "4a", 0, 0, 0], ["F", "4e", 0, 0.8851, 0.25], ["F", "8f", -0.1461, 0.212, 0.3637], ["F", "8f", 0.1917, 0.5889, 1.0415]], "relaxed_in": "r²SCAN", "starting_structure": "a calculated one from the Alexandria database"}, "values": {"band_gap_eV": 2.88, "gap_type": "indirect", "valence_top_at": "zone-boundary point k = (0.5, 0.5, 0)", "conduction_bottom_at": "Γ", "least_direct_gap_eV": 2.91, "least_direct_gap_at": "near k = (0.33, 0.01, 0.27)", "band_gap_with_spin_orbit_eV": null}, "ground_state": {"method": "r²SCAN", "program": "dft", "energy_above_hull_meV_per_atom": 97, "band_gap_eV": 1.15, "band_gap_with_spin_orbit_eV": 1.21, "magnetic_order": "ferromagnetic", "kind_of_order_is_decided_in_this_method": false}, "notes_on_the_results": {"notes": ["Both edges belong to the majority spin.", "HSE06 with spin–orbit coupling isn't set up here for magnets. The change that the coupling makes in r²SCAN would leave a gap of 2.94 eV, but what it does to this partly filled shell there needn't hold in HSE06.", "The remaining notes are on the crystal's structure and ground state.", "The crystal's relaxation moved far from the starting structure.", "The ground state's moments on plutonium are the spins alone, without the orbital moments that spin–orbit coupling brings. The real moments on plutonium, and their order, may be quite different, or they may vanish.", "The magnetic order is undecided, since the lowest states are too close to rank with confidence.", "The gap depends on the order: in r²SCAN and on the same k-points, another state, with opposed spins and no net moment, has a gap that is 0.08 eV wider."]}, "run_times": {"this_property": ["HSE06 single point with band energies, 2 runs (14 atoms, 45 k-points, bands at 9 k-points, spin-polarised): 4.2 to 7.7 min each on 16 vCPUs.", "PBEsol+U single point, 2 runs (14 atoms, 16 k-points, spin-polarised): 14 to 21 s each on 4 vCPUs (Intel Xeon).", "PBEsol+U search for the lowest filling of the orbitals (14 atoms, 16 k-points, spin-polarised, light settings): 53 s on 4 vCPUs (Intel Xeon).", "Together these used 3.3 vCPU-hours."]}}